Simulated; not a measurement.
{"formula": "Zr3NiIr2GaAl2", "space_group": "Amm2", "property": "plasma frequency and Fermi velocity", "method": {"name": "r²SCAN", "program": "The DFT code and BoltzTraP2 26.3.1", "known_error": "In our tests on 28 metals, its plasma frequencies missed the measured ones by 13% in the median and were mostly too high, most of all in the magnets Fe and FeSn, at 1.7 and 2.6 times the measured."}, "notes": ["BoltzTraP2 interpolated the bands from 228 irreducible k-points. The sums over the Fermi surface are at 300 K, without spin–orbit coupling. The plasma frequency is Drude's, unscreened. All electrons are taken to have one mean free path λ, which isn't calculated. Correlations that make electrons heavier are left out."], "structure": {"cell": {"a": 3.458, "b": 12.253, "c": 7.122}, "sites": [["Zr", "2a", 0, 0, 0], ["Zr", "4d", 0, 0.2002, 0.3921], ["Ni", "2a", 0, 0, 0.5944], ["Ir", "4e", 0.5, 0.1685, 0.0907], ["Ga", "2b", 0.5, 0, 0.3445], ["Al", "4e", 0.5, 0.1231, 0.7193]], "relaxed_in": "r²SCAN", "starting_structure": "a calculated one from the Open Quantum Materials Database"}, "values": {"plasma_frequency_eV": 3.58, "rms_fermi_velocity_1e5_m_per_s": 4.49, "resistivity_times_mean_free_path_1e-16_ohm_m2": 18.9, "lowest_plasma_frequency_eV": 1.67, "highest_plasma_frequency_eV": 5.7, "resistivity_times_mean_free_path_along_best_axis_1e-16_ohm_m2": 7.89, "resistivity_times_mean_free_path_along_worst_axis_1e-16_ohm_m2": 68.5}, "ground_state": {"method": "r²SCAN", "program": "dft", "energy_above_hull_meV_per_atom": 19, "magnetic_order": "none"}, "notes_on_the_results": {"notes": ["The plasma frequency is 5.70 eV along a, 1.75 along c and 1.67 along b, with a root mean square of 3.58. On their own k-mesh, these sums have 0.41 states per eV and atom at the Fermi level.", "The resistivity times λ is 7.89 × 10⁻¹⁶ Ω m² along a, 57.0 along c and 68.5 along b, with a harmonic mean of 18.9."]}, "run_times": {"this_property": ["r²SCAN single point with band energies (9 atoms, 288 k-points, bands at 92 k-points): 24 s on 4 vCPUs (AMD EPYC).", "r²SCAN single point with band energies, 2 runs (9 atoms, 288 k-points): 15 s (bands at 228 k-points) and 20 s (bands at 320 k-points) on 16 vCPUs (AMD EPYC).", "BoltzTraP2, band interpolation and Boltzmann transport, 2 runs (9 atoms, 6 bands): 5 s (92 irreducible k-points) and 6 s (228 irreducible k-points) on 4 vCPUs (AMD EPYC).", "Together these used 12 vCPU-minutes."]}}